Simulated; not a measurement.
{"step": "Hhfac* → hfac* + H*", "abbreviations": {"Hhfac": "hexafluoroacetylacetone (enol), C5H2O2F6", "hfac": "hexafluoroacetylacetonate, C5HO2F6"}, "face": "Ir(111)", "about": "Part of a network of reactions for the thermal atomic layer deposition of Ir on itself. The slab was cut from the crystal at rev-vdW-DF2's lattice (a = 3.859 Å), and is 11.1 Å thick, with its lowest 67% of atoms held. In rev-vdW-DF2's tests of this slab with Cl, CO and an adatom, a finer k-mesh than the energies' moved an energy of adsorption by up to 0.02 eV (1.0%), a wider cell (where the site was the same) by 0.05 eV (2.3%), and more held layers by 0.06 eV (2.9%), where the percentages are of those energies' mean size.", "method": "Plane-wave PAW DFT in our DFT code. rev-vdW-DF2 made the structures and vibrations, from starts that learned potentials proposed, and r²SCAN+rVV10, optB88-vdW and RPBE are single points on those structures. optB88-vdW is close kin to rev-vdW-DF2, so their agreement shows little, and RPBE has no dispersion, so it binds large fragments too weakly. A star marks what is adsorbed. Each fragment is alone in its cell on a clean face, where a film that grows is crowded and rough. Energies are electronic, with no zero-point energy unless they say so. The slab is Ir150, with its lowest 100 atoms held, in a cell of 1.61 nm² by 30 Å, with a dipole correction. Its k-mesh is 2×2 shifted for structures and 3×3 shifted for energies, which are extrapolated from a Gaussian smearing of 0.2 eV. Each energy had a search for lower electronic states. rev-vdW-DF2's also tested for a magnet, and the other methods have spin only where it found one. Wavenumbers are with the slab held still, so by the reduced mass the stretch of a bond to one of its atoms is too low, by up to about half where that atom is much the lighter. Reactants and products are each at their lowest found, and apart, from runs that aren't among those timed here. Free molecules and solids were relaxed in rev-vdW-DF2 too, in cells and meshes of their own, and each method has one cutoff for them and the slab. Atoms count as bonded within 1.22 times the sum of their covalent radii plus 0.1 Å, and hollows of different stacking aren't told apart.", "search": "The learned potential PET-MAD began 18 scans and 40 guesses with the bonds half made, and refined the lowest, which it also tried at 24 other places. Another learned potential climbed from 32 copies of the lowest tops. DFT tried 3 of the lowest paths, and a lower one may exist. Moves between sites and conformers are taken to be faster than the step. One calculator jumped between all these structures, which is the likely cause of any warning on its trajectory's energy.", "known_errors": ["Against 15 barriers of small molecules on Ru, Rh, Ir and NiAl, derived from measurements (three are those of functionals that match molecular beams, one of them RPBE), the mean absolute error was 0.41 eV (46% of the mean size) in rev-vdW-DF2, 0.50 (55%) in r²SCAN+rVV10, 0.35 (39%) in optB88-vdW and 0.16 (18%) in RPBE. On average rev-vdW-DF2 put the 7 from the gas 0.56 eV (77%) too low, the 5 splittings on the surface 0.29 eV (31%) too low and the 3 recombinations 0.28 eV (22%) too high. In rev-vdW-DF2, 29 differences between them of over 0.2 eV (0.87 on average) were 58% off, and 86% had the right sign. So rev-vdW-DF2 missed our pass mark (0.2 eV and 25%, with differences under 50% off and 85% right in sign). RPBE met it. Trends between faces are barely tested. No measured case had a halogen, a precursor or a large ligand, or was on Mo or a silicide.", "A random 162 steps were searched again on PET-MAD alone, about three times as hard and from another seed. In rev-vdW-DF2 its top was over 0.1 eV lower (about 14% of a typical barrier) in 24, and that much higher in 11. Only 10 of the lower ones were converged saddles that lead to the products, and those were at most 0.5 eV lower.", "As a test of the program alone, VASP made r²SCAN+rVV10 single points on the same structures for 1099 steps of smaller fragments without spin. Its barriers differed from our DFT code's by a mean 0.004 eV (0.6% of their mean size), and by at most 0.03."], "outcome": "The top is a saddle that was converged on DFT's forces, with a negative curvature along its mode. DFT relaxations from its two sides gave the structures before and after it. Those could stop at 0.05 eV/Å, so either may be a shelf and no true minimum.", "top_above_the_reactants_eV": {"rev-vdW-DF2": 0.7, "r²SCAN+rVV10": 0.82, "optB88-vdW": 0.69, "RPBE": 0.6, "range": "0.22 eV, 31% of their mean size (0.13 eV without RPBE)"}, "top_above_the_free_molecule_eV": {"rev-vdW-DF2": -1.02, "r²SCAN+rVV10": -1.56, "optB88-vdW": -1.04, "RPBE": 0.98, "range": "2.54 eV, 221% of their mean size (0.54 eV without RPBE)", "signs": "differ, but only by RPBE's"}, "reaction_energy_eV": {"rev-vdW-DF2": 0.03, "r²SCAN+rVV10": -0.03, "optB88-vdW": 0.02, "RPBE": 0.08, "range": "0.11 eV, of values near zero (0.06 eV without RPBE)", "signs": "too near zero to tell"}, "rates": {"about": "By transition-state theory, at kT/h over the highest in free energy of the top and the two sides, with no tunnelling, diffusion or count of equivalent paths. Where two fragments meet, a constant is per site, and is to be multiplied by both coverages. The adsorbate's atoms vibrate harmonically on a rigid slab, with imaginary modes and those under 50 cm⁻¹ raised to that, which understates the entropy of what is loosely bound.", "°C": [200, 300, 400], "forward": {"rev-vdW-DF2_zero_point_change_to_the_top_eV": -0.17, "rev-vdW-DF2_prefactor_over_the_top_at_300_°C_per_s": "1.8e+13", "log10_rate_constant_per_s": {"rev-vdW-DF2": [7.6, 8.6, 9.4], "r²SCAN+rVV10": [6.3, 7.6, 8.5], "optB88-vdW": [7.7, 8.7, 9.5], "RPBE": [8.7, 9.5, 10.2], "range": [2.4, 1.9, 1.7], "range_without_RPBE": [1.4, 1.1, 1.0]}}, "backward": {"rev-vdW-DF2_zero_point_change_to_the_top_eV": -0.04, "rev-vdW-DF2_prefactor_over_the_top_at_300_°C_per_s": "9.8e+12", "log10_rate_constant_per_s": {"rev-vdW-DF2": [6.3, 7.5, 8.3], "r²SCAN+rVV10": [4.4, 5.9, 7.0], "optB88-vdW": [6.3, 7.5, 8.3], "RPBE": [7.9, 8.8, 9.5], "range": [3.5, 2.9, 2.5], "range_without_RPBE": [1.9, 1.6, 1.3]}}, "from_the_gas": {"about": "Of an ideal gas that is trapped at every collision, and then either leaves or takes this step, on 15 sites a nm².", "collisions_per_site_and_s_at_10_Pa": [5600.0, 5100.0, 4700.0], "log10_chance_per_collision": {"rev-vdW-DF2": [0.0, 0.0, 0.0], "r²SCAN+rVV10": [0.0, 0.0, 0.0], "optB88-vdW": [0.0, 0.0, 0.0], "RPBE": [-15.4, -13.8, -12.6], "range": [15.4, 13.8, 12.6], "range_without_RPBE": [0.0, 0.0, 0.0]}}}, "in_rev-vdW-DF2": {"apart": {"Hhfac*": "O to 1 Ir; C to 1 Ir (×3)", "H*": "H to 1 Ir", "hfac*": "O to 1 Ir; C to 1 Ir (×3); O to 2 Ir"}, "along_the_path": {"before": {"eV_against_the_top_on_the_structures_mesh": -0.56, "parting_O6–H7_Å": 0.99, "bonded": "O to 1 Ir (×2); C to 1 Ir (×2)"}, "top": {"eV_against_the_top_on_the_structures_mesh": 0.0, "parting_O6–H7_Å": 1.4, "bonded": "O to 1 Ir (×2); C to 1 Ir (×2); H to 1 Ir"}, "after": {"eV_against_the_top_on_the_structures_mesh": -0.47, "parting_O6–H7_Å": 2.67, "bonded": "O to 1 Ir (×2); C to 1 Ir (×2); H to 1 Ir"}}, "at_the_top": {"bonds_to_the_slab_Å": {"O1–Ir(s)": [2.11], "C3–Ir(s)": [2.18], "C5–Ir(s)": [2.13], "O6–Ir(s)": [2.14], "H7–Ir(s)": [1.75]}, "own_bonds_Å": {"O1–C2": 1.27, "C2–C3": 1.44, "C3–C5": 1.53, "C5–O6": 1.42, "C5–C8": 1.55, "C8–F9": 1.36, "C8–F10": 1.35, "C8–F11": 1.35, "C2–C12": 1.55, "C12–F13": 1.35, "C12–F14": 1.35, "C12–F15": 1.34}, "bader_charge_e": -0.68, "bader_charges_e": {"O1": -1.03, "C2": 0.81, "C3": -0.09, "C5": 0.41, "O6": -0.89, "C8": 1.75, "F9": -0.61, "F10": -0.63, "F11": -0.64, "C12": 1.78, "F13": -0.63, "F14": -0.61, "F15": -0.63}, "work_function_eV": {"clean": 5.75, "with_it": 5.91}, "d_band_centre_of_the_bonded_atoms_when_clean_eV": -2.13, "largest_move_of_a_slab_atom_Å": 0.1, "wavenumbers_cm-1": "1076i 27 32 54 62 70 77 132 157 185 191 245 248 277 338 379 413 448 456 471 496 499 540 557 598 672 696 702 806 824 837 960 979 1007 1067 1084 1093 1113 1135 1157 1179 1202 1351 1451 3025", "structure_Å": "O1 0.00 0.00 2.12; C2 -1.20 0.01 2.54; C3 -2.26 -0.89 2.16; H4 -3.18 -0.71 2.73; C5 -1.98 -2.39 2.03; O6 -3.25 -3.01 2.04; H7 -2.99 -4.29 1.53; C8 -1.17 -2.98 3.21; F9 -1.73 -2.60 4.39; F10 -1.16 -4.33 3.19; F11 0.11 -2.56 3.22; C12 -1.48 1.08 3.63; F13 -2.77 1.47 3.62; F14 -1.22 0.54 4.85; F15 -0.70 2.16 3.47; Ir(s) 0.23 -0.31 0.05; Ir(s) -2.55 -0.28 0.09; Ir(s) -1.17 -2.69 0.08; Ir(s) -3.94 -2.69 0.04; Ir(s) -2.53 -5.07 0.03"}}, "notes": ["Whatever has over nine atoms other than H is in a wider cell than the rest. Each energy is taken against its own cell's clean slab.", "In RPBE the reactant lies above the free molecule at this structure, so that method's rates here mean little.", "No barrier was sought between the gas and its adsorbed state."], "run_times": ["a search for a fragment's poses with the learned potential PET-MAD (165 atoms): 1,166 s on 16 vCPUs (Intel Xeon).", "a search for a step's saddles with the learned potential PET-MAD (165 atoms): 2,088 s on 16 vCPUs (AMD EPYC).", "rev-vdW-DF2 search for a saddle and its ends in our DFT code, with the learned potential PET-MAD choosing the steps, 2 runs (165 atoms): 1,199 to 2,070 s each on 16 vCPUs (AMD EPYC).", "rev-vdW-DF2 relaxation of a slab in our DFT code (150 atoms): 177 s on 16 vCPUs (AMD EPYC).", "a run of our DFT code that needed more memory, 2 runs (150 to 165 atoms): 253 to 260 s each on 16 vCPUs (AMD EPYC).", "rev-vdW-DF2 single point on a slab in our DFT code, with a search for lower electronic states, 2 runs (150 to 165 atoms): 962 to 1,346 s each on 32 vCPUs (AMD EPYC).", "r²SCAN+rVV10 single point on a slab in our DFT code, with a search for lower electronic states, 2 runs (150 to 165 atoms): 475 to 663 s each on 16 vCPUs (AMD EPYC).", "optB88-vdW single point on a slab in our DFT code, with a search for lower electronic states, 2 runs (150 to 165 atoms): 189 to 781 s each on 16 vCPUs (AMD EPYC, Intel Xeon).", "RPBE single point on a slab in our DFT code, with a search for lower electronic states, 2 runs (150 to 165 atoms): 123 to 279 s each on 16 vCPUs (AMD EPYC).", "rev-vdW-DF2 single point on a slab in our DFT code, with a search for lower electronic states (150 atoms): 111 s on 16 vCPUs (AMD EPYC).", "searches for saddles and their ends with a learned potential, and not DFT (165 atoms): 17 s on one shared H100.", "rev-vdW-DF2 force constants of an adsorbate by finite differences in our DFT code, 3 runs (165 atoms): 2,372 to 3,351 s each on 16 vCPUs (AMD EPYC, Intel Xeon)."]}